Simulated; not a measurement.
{"formula": "Y2Ir4GaSi3", "space_group": "P-4m2", "property": "orbital make-up of the electronic states", "method": {"name": "r²SCAN, with Löwdin's projections of the states", "program": "our DFT code", "known_error": "In our tests on 61 crystals, our DFT code and VASP agreed within 0.05 eV on a centre and 1 point on a share nine times in ten, but another choice of orbitals often changes a share by 10 to 60% of itself, and typically moves a centre by 0.1 eV, or by 0.3 for an early metal's d and 0.7 for a metal's p."}, "notes": ["Our DFT code projects the states on free atoms' orbitals, made orthogonal by Löwdin's method, and our own script averages over energy, so counts and shares are approximate.", "A shell's centre is the mean energy of the middle 80% of its filled states, over all its element's atoms, and its marks are the means around their 10% and 90% points. Its count includes its share of the bonds, so a formally empty shell has one too.", "Energies are from the Fermi level, and states are counted down to −12 eV, or −17 for Y 4d, Ga 4s, Ga 4p and Si 3p. A shell may have gaps between its marks, so its centre is a mean and needn't be a level. Weight in a distant band can pull a mark far out, and the centre too.", "Densities of states are of both spins, and are converged to about 5%, except beside narrow peaks and in dips. Those at the Fermi level are averaged over about 0.1 eV, so beside a steep edge they take in its tail.", "The rest of the states lies in shells that aren't named, such as most elements' outer s, or in no orbital, as between the atoms. Most metals' empty p shells aren't projected on, so their neighbours' counts and shares take in part of that weight.", "The d shell of Y is wide enough to take in part of the neighbours' states, so its weight in the filled states and at the Fermi level can be too high.", "These states are calculated without spin–orbit coupling, which would split Ir 5d."], "structure": {"cell": {"a": 4.115, "c": 9.936}, "sites": [["Y", "2g", 0, 0.5, 0.2513], ["Ir", "1a", 0, 0, 0], ["Ir", "1b", 0.5, 0.5, 0], ["Ir", "2g", 0, 0.5, 0.6365], ["Ga", "1c", 0.5, 0.5, 0.5], ["Si", "1d", 0, 0, 0.5], ["Si", "2g", 0, 0.5, 0.8717]], "relaxed_in": "r²SCAN", "starting_structure": "a calculated one from the Alexandria database"}, "values": {"filled_shells": {"Y 4d": {"electrons_per_atom": 2.0, "centre_eV": -2.99, "lower_mark_eV": -7.9, "upper_mark_eV": -0.3}, "Ir 5d": {"electrons_per_atom": 8.1, "centre_eV": -3.36, "lower_mark_eV": -5.8, "upper_mark_eV": -1.5}, "Ga 4s": {"electrons_per_atom": 1.1, "centre_eV": -7.47, "lower_mark_eV": -10.4, "upper_mark_eV": -2.8}, "Ga 4p": {"electrons_per_atom": 2.2, "centre_eV": -4.08, "lower_mark_eV": -8.9, "upper_mark_eV": -0.5}, "Si 3p": {"electrons_per_atom": 2.8, "centre_eV": -4.33, "lower_mark_eV": -6.8, "upper_mark_eV": -0.9}}, "states_at_the_fermi_level_per_eV_per_atom": 0.54, "mean_states_per_eV_per_atom_in_ranges_from_the_fermi_level": {"−1.5 to 0 eV": 0.44, "−0.3 to 0 eV": 0.6, "0 to 0.3 eV": 0.42, "0 to 1.5 eV": 0.42}, "shares_at_the_fermi_level_percent": {"Ir 5d": 32, "Y 4d": 27, "Si 3p": 20, "Ga 4p": 9, "Ga 4s": 1, "the rest": 11}, "states_at_the_fermi_level_per_eV_per_atom_of_its_element": {"Y 4d": 0.74, "Ir 5d": 0.43, "Ga 4s": 0.032, "Ga 4p": 0.47, "Si 3p": 0.37}}, "ground_state": {"method": "r²SCAN", "program": "our DFT code", "energy_above_hull_meV_per_atom": 9, "magnetic_order": "none"}, "notes_on_the_results": {"notes": ["Within 1.5 eV of the Fermi level the density of states, per eV and atom and averaged over about 0.1 eV, is highest (0.63) at −0.15 eV. Within 1.5 eV of the Fermi level it is lowest (0.32) at +0.35 eV."]}, "run_times": {"this_property": ["Our DFT code, r²SCAN single point with density of states (10 atoms, 324 k-points, 1,792-point k-mesh for the density of states): 28 s on 16 vCPUs (AMD EPYC)."]}}